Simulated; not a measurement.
{"step": "CH3N(CH3)CH2CH2NCH2* → CH3N(CH3)CH2CH2NCH* + H*", "face": "Ni₂Al₃(10-11)", "about": "Part of a network of reactions for the thermal atomic layer deposition of Ni2Al3 on itself. The slab was cut from the crystal at rev-vdW-DF2's lattice (a = 4.023, c = 4.895 Å), and is 8.5 Å thick, with its lowest 56% of atoms held and Al outermost. In rev-vdW-DF2 it had the lowest surface energy of 27 endings of 9 low-index faces that aren't polar, each in its smallest cell, at chemical potentials midway between those of the film's equilibria with its two neighbouring solids. In rev-vdW-DF2's tests of this slab with Cl, CO and an adatom, a finer k-mesh than the energies' moved an energy of adsorption by up to 0.01 eV (0.9%), a wider cell (where the site was the same) by 0.01 eV (0.9%), and more held layers by 0.04 eV (2.9%), where the percentages are of those energies' mean size.", "method": "Plane-wave PAW DFT in our DFT code. rev-vdW-DF2 made the structures and vibrations, from starts that learned potentials proposed, and r²SCAN+rVV10, optB88-vdW and RPBE are single points on those structures. optB88-vdW is close kin to rev-vdW-DF2, so their agreement shows little, and RPBE has no dispersion, so it binds large fragments too weakly. A star marks what is adsorbed. Each fragment is alone in its cell on a clean face, where a film that grows is crowded and rough. Energies are electronic, with no zero-point energy unless they say so. The slab is Al60Ni30, with its lowest 50 atoms held, in a cell of 1.21 nm² by 25 Å, with a dipole correction. Its k-mesh is 2×2 shifted for structures and 3×3 for energies, which are extrapolated from a Gaussian smearing of 0.2 eV. Each energy had a search for lower electronic states. rev-vdW-DF2's also tested for a magnet, and the other methods have spin only where it found one. Wavenumbers are with the slab held still, so by the reduced mass the stretch of a bond to one of its atoms is too low, by up to about half where that atom is much the lighter. Reactants and products are each at their lowest found, and apart, from runs that aren't among those timed here. Free molecules and solids were relaxed in rev-vdW-DF2 too, in cells and meshes of their own, and each method has one cutoff for them and the slab. Atoms count as bonded within 1.22 times the sum of their covalent radii plus 0.1 Å, and hollows of different stacking aren't told apart.", "search": "The learned potential PET-MAD began 18 scans and 40 guesses with the bonds half made, and refined the lowest, which it also tried at 24 other places. Another learned potential climbed from 32 copies of the lowest tops. DFT tried 3 of the lowest paths, and a lower one may exist. Moves between sites and conformers are taken to be faster than the step. One calculator jumped between all these structures, which is the likely cause of any warning on its trajectory's energy.", "known_errors": ["Against 15 barriers of small molecules on Ru, Rh, Ir and NiAl, derived from measurements (three are those of functionals that match molecular beams, one of them RPBE), the mean absolute error was 0.41 eV (46% of the mean size) in rev-vdW-DF2, 0.50 (55%) in r²SCAN+rVV10, 0.35 (39%) in optB88-vdW and 0.16 (18%) in RPBE. On average rev-vdW-DF2 put the 7 from the gas 0.56 eV (77%) too low, the 5 splittings on the surface 0.29 eV (31%) too low and the 3 recombinations 0.28 eV (22%) too high. In rev-vdW-DF2, 29 differences between them of over 0.2 eV (0.87 on average) were 58% off, and 86% had the right sign. So rev-vdW-DF2 missed our pass mark (0.2 eV and 25%, with differences under 50% off and 85% right in sign). RPBE met it. Trends between faces are barely tested. No measured case had a halogen, a precursor or a large ligand, or was on Mo or a silicide.", "A random 162 steps were searched again on PET-MAD alone, about three times as hard and from another seed. In rev-vdW-DF2 its top was over 0.1 eV lower (about 14% of a typical barrier) in 24, and that much higher in 11. Only 10 of the lower ones were converged saddles that lead to the products, and those were at most 0.5 eV lower.", "As a test of the program alone, VASP made r²SCAN+rVV10 single points on the same structures for 1099 steps of smaller fragments without spin. Its barriers differed from our DFT code's by a mean 0.004 eV (0.6% of their mean size), and by at most 0.03."], "outcome": "The top is a saddle that was converged on DFT's forces, with a negative curvature along its mode. DFT relaxations from its two sides gave the structures before and after it. Those could stop at 0.05 eV/Å, so either may be a shelf and no true minimum.", "top_above_the_reactants_eV": {"rev-vdW-DF2": 0.73, "r²SCAN+rVV10": 0.77, "optB88-vdW": 0.71, "RPBE": 0.72, "range": "0.06 eV, 8% of their mean size (0.06 eV without RPBE)"}, "top_above_the_free_molecule_eV": {"rev-vdW-DF2": -2.42, "r²SCAN+rVV10": -2.57, "optB88-vdW": -2.53, "RPBE": -1.0, "range": "1.57 eV, 74% of their mean size (0.15 eV without RPBE)", "signs": "agree"}, "reaction_energy_eV": {"rev-vdW-DF2": -0.22, "r²SCAN+rVV10": -0.33, "optB88-vdW": -0.27, "RPBE": -0.04, "range": "0.29 eV, 135% of their mean size (0.11 eV without RPBE)", "signs": "agree"}, "rates": {"about": "By transition-state theory, at kT/h over the highest in free energy of the top and the two sides, with no tunnelling, diffusion or count of equivalent paths. Where two fragments meet, a constant is per site, and is to be multiplied by both coverages. The adsorbate's atoms vibrate harmonically on a rigid slab, with imaginary modes and those under 50 cm⁻¹ raised to that, which understates the entropy of what is loosely bound.", "°C": [200, 300, 400], "forward": {"rev-vdW-DF2_zero_point_change_to_the_top_eV": -0.14, "rev-vdW-DF2_prefactor_over_the_top_at_300_°C_per_s": "8.5e+12", "log10_rate_constant_per_s": {"rev-vdW-DF2": [6.7, 7.8, 8.6], "r²SCAN+rVV10": [6.2, 7.4, 8.3], "optB88-vdW": [6.8, 7.9, 8.7], "RPBE": [6.8, 7.9, 8.7], "range": [0.6, 0.5, 0.4], "range_without_RPBE": [0.6, 0.5, 0.4]}}, "backward": {"rev-vdW-DF2_zero_point_change_to_the_top_eV": -0.01, "rev-vdW-DF2_prefactor_over_the_top_at_300_°C_per_s": "1.3e+13", "log10_rate_constant_per_s": {"rev-vdW-DF2": [3.0, 4.8, 6.1], "r²SCAN+rVV10": [1.4, 3.4, 4.9], "optB88-vdW": [2.7, 4.5, 5.8], "RPBE": [5.1, 6.5, 7.5], "range": [3.7, 3.1, 2.6], "range_without_RPBE": [1.6, 1.4, 1.2]}}, "from_the_gas": {"about": "Of an ideal gas that is trapped at every collision, and then either leaves or takes this step, on 15 sites a nm².", "collisions_per_site_and_s_at_10_Pa": [8100.0, 7300.0, 6800.0], "log10_chance_per_collision": {"rev-vdW-DF2": [0.0, 0.0, 0.0], "r²SCAN+rVV10": [0.0, 0.0, 0.0], "optB88-vdW": [0.0, 0.0, 0.0], "RPBE": [0.0, 0.0, -0.1], "range": [0.0, 0.0, 0.1], "range_without_RPBE": [0.0, 0.0, 0.0]}}}, "in_rev-vdW-DF2": {"apart": {"CH3N(CH3)CH2CH2NCH2*": "C to 1 Al; N to 2 Al; N to 1 Al", "CH3N(CH3)CH2CH2NCH*": "C to 2 Al; N to 2 Al; N to 1 Al", "H*": "H to 1 Al"}, "along_the_path": {"before": {"eV_against_the_top_on_the_structures_mesh": -0.6, "parting_C1–H3_Å": 1.12, "bonded": "C to 1 Al; N to 1 Al (×2)"}, "top": {"eV_against_the_top_on_the_structures_mesh": 0.0, "parting_C1–H3_Å": 1.68, "bonded": "C to 1 Al; H to 1 Al; N to 1 Al (×2)"}, "after": {"eV_against_the_top_on_the_structures_mesh": -0.31, "parting_C1–H3_Å": 2.96, "bonded": "C to 1 Al; H to 1 Al; N to 1 Al (×2)"}}, "at_the_top": {"bonds_to_the_slab_Å": {"C1–Al(s)": [2.02], "H3–Al(s)": [1.77], "N4–Al(s)": [1.93], "N11–Al(s)": [2.38]}, "own_bonds_Å": {"C1–N4": 1.35, "N4–C5": 1.45, "C5–C8": 1.53, "C8–N11": 1.5, "N11–C12": 1.49, "N11–C16": 1.48}, "bader_charge_e": -1.7, "bader_charges_e": {"C1": -0.05, "N4": -1.38, "C5": 0.35, "C8": 0.29, "N11": -1.05, "C12": 0.28, "C16": 0.27}, "work_function_eV": {"clean": 3.87, "with_it": 2.99}, "largest_move_of_a_slab_atom_Å": 0.36, "wavenumbers_cm-1": "766i 75 85 114 138 201 220 254 270 303 324 339 386 426 444 457 547 635 751 773 828 884 913 979 1012 1018 1046 1072 1134 1149 1193 1208 1218 1267 1285 1322 1352 1370 1378 1405 1418 1424 1431 1434 1441 1455 2876 2893 2899 2902 2910 2954 2963 2971 2973 3016 3023", "structure_Å": "C1 0.00 0.00 1.87; H2 -0.04 0.51 2.84; H3 -1.67 -0.04 1.74; N4 0.57 -1.22 1.88; C5 1.13 -1.74 3.11; H6 1.18 -2.84 3.07; H7 0.48 -1.49 3.97; C8 2.50 -1.12 3.39; H9 2.77 -1.31 4.45; H10 2.42 -0.03 3.26; N11 3.66 -1.59 2.57; C12 4.84 -0.83 3.06; H13 5.74 -1.18 2.55; H14 4.70 0.24 2.84; H15 4.96 -0.98 4.15; C16 3.92 -3.02 2.84; H17 4.84 -3.32 2.32; H18 4.05 -3.19 3.92; H19 3.08 -3.64 2.48; Al(s) 0.21 0.87 0.06; Al(s) -2.57 -0.05 0.21; Al(s) 0.71 -2.04 0.14; Al(s) 3.64 -1.22 0.22"}}, "notes": ["No barrier was sought between the gas and its adsorbed state."], "run_times": ["a search for a fragment's poses with the learned potential PET-MAD (109 atoms): 836 s on 16 vCPUs (AMD EPYC).", "a search for a step's saddles with the learned potential PET-MAD (109 atoms): 444 s on 16 vCPUs (Intel Xeon).", "rev-vdW-DF2 search for a saddle and its ends in our DFT code, with the learned potential PET-MAD choosing the steps (109 atoms): 959 s on 16 vCPUs (AMD EPYC).", "rev-vdW-DF2 relaxation of a slab in our DFT code (90 atoms): 31 s on 16 vCPUs (AMD EPYC).", "rev-vdW-DF2 single point on a slab in our DFT code, with a search for lower electronic states, 3 runs (90 to 109 atoms): 43 to 650 s each on 16 vCPUs (AMD EPYC, Intel Xeon).", "r²SCAN+rVV10 single point on a slab in our DFT code, with a search for lower electronic states, 2 runs (90 to 109 atoms): 135 to 295 s each on 16 vCPUs (AMD EPYC, Intel Xeon).", "optB88-vdW single point on a slab in our DFT code, with a search for lower electronic states, 2 runs (90 to 109 atoms): 32 to 102 s each on 16 vCPUs (AMD EPYC, Intel Xeon).", "RPBE single point on a slab in our DFT code, with a search for lower electronic states, 2 runs (90 to 109 atoms): 42 to 133 s each on 16 vCPUs (AMD EPYC, Intel Xeon).", "searches for saddles and their ends with a learned potential, and not DFT (109 atoms): 13 s on one shared H100.", "rev-vdW-DF2 force constants of an adsorbate by finite differences in our DFT code, 4 runs (109 atoms): 353 to 637 s each on 16 vCPUs (AMD EPYC)."]}